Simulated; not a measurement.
{"formula": "Ca3PtSb2", "space_group": "Pnma", "property": "relaxed structure and formation energy", "method": {"name": "r²SCAN+rVV10", "program": "our DFT code", "known_error": "On compounds with a large volume per atom in our tests, it missed measured formation enthalpies by 0.06 eV per atom and volumes by 1.7% on average. Its competing phases and elements may have used any of our builds. Put on one zero, their energies agreed within 0.13 meV per atom in nine of ten, but about one magnetic run in fifty ended in another state."}, "notes": ["A learned potential took the relaxation's first steps, and DFT finished it. No distortion of lower symmetry was looked for, except any that an order of spins or orbitals brings, so the crystal may be unstable against one.", "The values with spin–orbit coupling rest on a further run, with no atom moved. All the others leave it out. In our tests on six compounds, our DFT code and VASP differed by 0.01 eV per atom on average in the coupling's effect on the formation energy.", "The hull is built from a list of measured and predicted phases of these elements, in the same method. Most of those were relaxed by a learned potential and then loosely by DFT, which in a few left the potential's cell as it was.", "In our tests the cohesive energies of 22 transition metals missed by 0.4 eV per atom on average, and a compound carries its elements' errors in proportion.", "A label such as Ca1 counts that element's sites, in the structure's order.", "The formation energy is relative to fcc Ca, fcc Pt and rhombohedral Sb.", "Our list of phases has no other structure of this formula, so none was compared.", "Its band edges weren't searched for again with spin–orbit coupling, so its gap with that may be too wide. Its two gaps alone don't show whether spin–orbit coupling has inverted the bands.", "Without spin–orbit coupling, a narrow gap in r²SCAN+rVV10 of a compound of Sb, Te, Hg or Tl can be too wide as well as too narrow."], "caution": "Some of these results are doubtful; see the notes after them.", "values": {"formation_energy_eV_per_atom": -1.154, "energy_above_hull_meV_per_atom": 6, "cohesive_energy_eV_per_atom": 4.21, "band_gap_eV": 0.07, "gap_is_direct": false, "least_direct_gap_eV": 0.11, "density_g_per_cm3": 5.66, "volume_Å3_per_atom": 27.31, "magnetic_order": "none", "formation_energy_with_spin_orbit_eV_per_atom": -1.139, "band_gap_with_spin_orbit_eV": 0.11, "least_direct_gap_with_spin_orbit_eV": 0.14, "dimensions_of_bonding": 3, "is_polar": false, "nearest_neighbours_Å": {"Pt–Sb": 2.73, "Ca–Pt": 2.99}, "neighbours": {"Ca1": "1 Pt at 2.99 Å and 5 Sb (2 at 3.19, 2 at 3.20 and 1 at 3.36 Å)", "Ca2": "2 Pt at 3.00 Å, 5 Sb at 3.16 to 3.66 Å and 5 Ca (1 at 3.48, 2 at 3.96 and 2 at 4.05 Å)", "Ca3": "3 Pt (1 at 3.11 and 2 at 3.14 Å), 5 Sb (1 at 3.17, 2 at 3.24 and 2 at 3.28 Å) and 5 Ca (1 at 3.48, 2 at 3.85 and 2 at 3.96 Å)", "Pt": "3 Sb (1 at 2.73 and 2 at 2.76 Å) and 6 Ca at 2.99 to 3.14 Å", "Sb1": "1 Pt at 2.73 Å and 8 Ca at 3.20 to 3.66 Å", "Sb2": "2 Pt at 2.76 Å (111° apart) and 7 Ca at 3.16 to 3.24 Å"}, "lowest_mixture_of_other_formulas": [{"formula": "Ca16Sb11", "space_group": "P-42_1m", "share_of_atoms": 0.643, "formation_energy_eV_per_atom": -1.224, "structure_is_from": "Alexandria"}, {"formula": "CaPtSb", "space_group": "Pnma", "share_of_atoms": 0.214, "formation_energy_eV_per_atom": -1.077, "structure_is_from": "the Materials Project"}, {"formula": "CaPt2", "space_group": "Fd-3m", "share_of_atoms": 0.143, "formation_energy_eV_per_atom": -0.994, "structure_is_from": "the Materials Project"}], "energy_above_that_mixture_meV_per_atom": 6}, "structure": {"cell": {"a": 12.231, "b": 4.546, "c": 11.789}, "sites": [["Ca", "4c", 0.0544, 0.25, 0.1219], ["Ca", "4c", 0.2303, 0.25, 0.7985], ["Ca", "4c", 0.3819, 0.25, 0.0488], ["Pt", "4c", 0.1225, 0.25, 0.3653], ["Sb", "4c", 0.3054, 0.25, 0.4977], ["Sb", "4c", 0.4924, 0.25, 0.8058]], "relaxed_in": "r²SCAN+rVV10", "before_relaxation": {"source": "a calculated one from the Alexandria database", "space_group": "Pnma", "cell": {"a": 12.328, "b": 4.588, "c": 11.908}, "sites": [["Ca", "4c", 0.0549, 0.25, 0.1218], ["Ca", "4c", 0.2296, 0.25, 0.7994], ["Ca", "4c", 0.3825, 0.25, 0.0486], ["Pt", "4c", 0.1229, 0.25, 0.3653], ["Sb", "4c", 0.3054, 0.25, 0.4986], ["Sb", "4c", 0.492, 0.25, 0.8052]]}}, "notes_on_the_results": {"notes": ["With a gap as narrow as this crystal's, r²SCAN+rVV10 can put the wrong valley lowest, as it does in Ge.", "The relaxed crystal is itself among the listed phases, one from Alexandria.", "No moments survive from a start with parallel spins.", "The band gap is indirect, from the zone-boundary point k = (0, 0, 0.5) to a point near k = (0.36, 0, 0). The least direct gap lies at a point near k = (0.33, 0, 0). Here k is in the reciprocal axes of the conventional cell."]}, "run_times": {"relaxation_and_ground_state": ["The learned potential PET-MAD, first guess at the structure, which DFT may not use (24 atoms): 12 s on 4 vCPUs (AMD EPYC).", "Our DFT code, r²SCAN+rVV10 single point, 5 runs (24 atoms): from 34 s (40 k-points) to 1.8 min (144 k-points) on 4 vCPUs (Intel Xeon), summing to 5.1 min.", "Our DFT code, r²SCAN+rVV10 relaxation (24 atoms, 72 k-points, 6 steps): 36 s on 16 vCPUs (AMD EPYC).", "Our DFT code, r²SCAN+rVV10 single point with band energies, 3 runs (24 atoms, 84 k-points): from 13 s (bands at 13 k-points) to 54 s (bands at 18 k-points) on 16 vCPUs, summing to 1.9 min.", "Our DFT code, r²SCAN+rVV10+SOC single point with band energies (24 atoms, 40 k-points, bands at 15 k-points): 44 s on 16 vCPUs (AMD EPYC).", "Together these used 72 vCPU-minutes."]}}